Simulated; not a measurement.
{"series": "on hydroxylated monoclinic HfO₂(-111), with 2.3 terminal OH and 2.3 bridging OH per nm²: first MMe₃ binds at O–H and loses Me as CH₄; and in this step the grafted group loses Me as CH₄ to another O–H", "what_changes": "the central atom M", "about": "These values are gathered from the members' own records, and the series may have further members that aren't given here. A pair of members is compared in the methods that have both. The methods disagree on it if two put it in opposite orders, each by more than any stated margin, and it's otherwise too close to tell if one is within that margin. Signs are counted likewise. A percentage is null where the mean size is within the margin. Agreement between methods doesn't show that they're right.", "quantities": [{"quantity": "the barrier from the lowest earlier minimum on the surface to the saddle, in eV", "methods_and_checks": ["Plane-wave PAW DFT on slabs in VASP 6.6.1, with no zero-point terms. A learned potential proposed the structures, r²SCAN+rVV10 converged them, and any other method is a single point on those. This sort of step missed our check against measurements. Against 4 measured apparent activation energies, of silanes with silica's OH and of water with Al–CH₃, with zero-point terms added, r²SCAN+rVV10 was off by 0.27 eV on average (31% of their mean size), and too low in 2. On the same structures the error was 0.26 eV (30%) in HSE06-D3(BJ), 0.28 eV (33%) in rev-vdW-DF2, 0.48 eV (56%) in RPBE. Of 5 differences over 0.3 eV between those cases, r²SCAN+rVV10 had the right sign in 3, and was off by 0.45 eV (55%) on average. One reference was measured in supercritical CO₂, and one is our slope through two measured rates. No barrier of a metal precursor, or on a nitride, was checked. As a rough test of energies, one molecule's ligand exchanges in r²SCAN+rVV10 released this share of a whole cycle's measured heat, which includes the film's condensation: 72% for Al₂O₃. These checks, and any counts of repeated searches, are from calculations in our DFT code, another code. On our DFT code's structures for 81 cases, VASP's barriers and energies differed from that code's by a mean 0.016 eV in r²SCAN+rVV10 (1.4% of their mean size), by 0.009 eV or less in HSE06-D3(BJ) and RPBE (under 1%), and by 0.031 eV in rev-vdW-DF2 (3%). In the 38 quickest of 64 cases that were repeated whole, r²SCAN+rVV10's values differed by a median 0.013 eV (1%). But three of those searches ended with another path or site, and had values up to fourfold, or 1.5 eV, apart. RPBE has no dispersion term, so can put a state that dispersion binds, as it does a large adsorbed molecule, far too high. The methods' agreement is therefore also counted without it."], "members": [{"member": "Al", "r²SCAN+rVV10": 1.31, "HSE06-D3(BJ)": 1.36, "rev-vdW-DF2": 1.23, "RPBE": 1.2}, {"member": "Ga", "r²SCAN+rVV10": 1.65, "HSE06-D3(BJ)": 1.71, "rev-vdW-DF2": 1.55, "RPBE": 1.54}, {"member": "In", "r²SCAN+rVV10": 1.58, "HSE06-D3(BJ)": 1.68, "rev-vdW-DF2": 1.51, "RPBE": 1.54}], "agreement": {"margin": 0.03, "all methods but RPBE": {"on_each_member's_sign": {"agree": 3, "disagree": 0}, "on_each_pair's_order": {"agree": 2, "disagree": 0, "too_close_to_tell": 1}}, "all methods": {"on_each_member's_sign": {"agree": 3, "disagree": 0}, "on_each_pair's_order": {"agree": 2, "disagree": 0, "too_close_to_tell": 1}}, "HSE06-D3(BJ) against r²SCAN+rVV10": {"on_each_member's_sign": {"agree": 3, "disagree": 0}, "on_each_pair's_order": {"agree": 2, "disagree": 0, "too_close_to_tell": 1}, "mean_difference": 0.07, "mean_absolute_difference_as_percent_of_the_mean_size": 4.6, "mean_absolute_difference_in_changes_between_members_as_percent_of_their_mean_size": 14.7}, "rev-vdW-DF2 against r²SCAN+rVV10": {"on_each_member's_sign": {"agree": 3, "disagree": 0}, "on_each_pair's_order": {"agree": 3, "disagree": 0}, "mean_difference": -0.0833, "mean_absolute_difference_as_percent_of_the_mean_size": 5.5, "mean_absolute_difference_in_changes_between_members_as_percent_of_their_mean_size": 8.8}, "RPBE against r²SCAN+rVV10": {"on_each_member's_sign": {"agree": 3, "disagree": 0}, "on_each_pair's_order": {"agree": 2, "disagree": 0, "too_close_to_tell": 1}, "mean_difference": -0.0867, "mean_absolute_difference_as_percent_of_the_mean_size": 5.7, "mean_absolute_difference_in_changes_between_members_as_percent_of_their_mean_size": 20.6}}}, {"quantity": "the largest rise on the whole way from the reactants to the products, any desorption included, in eV", "methods_and_checks": ["Plane-wave PAW DFT on slabs in VASP 6.6.1, with no zero-point terms. A learned potential proposed the structures, r²SCAN+rVV10 converged them, and any other method is a single point on those. This sort of step missed our check against measurements. Against 4 measured apparent activation energies, of silanes with silica's OH and of water with Al–CH₃, with zero-point terms added, r²SCAN+rVV10 was off by 0.27 eV on average (31% of their mean size), and too low in 2. On the same structures the error was 0.26 eV (30%) in HSE06-D3(BJ), 0.28 eV (33%) in rev-vdW-DF2, 0.48 eV (56%) in RPBE. Of 5 differences over 0.3 eV between those cases, r²SCAN+rVV10 had the right sign in 3, and was off by 0.45 eV (55%) on average. One reference was measured in supercritical CO₂, and one is our slope through two measured rates. No barrier of a metal precursor, or on a nitride, was checked. As a rough test of energies, one molecule's ligand exchanges in r²SCAN+rVV10 released this share of a whole cycle's measured heat, which includes the film's condensation: 72% for Al₂O₃. These checks, and any counts of repeated searches, are from calculations in our DFT code, another code. On our DFT code's structures for 81 cases, VASP's barriers and energies differed from that code's by a mean 0.016 eV in r²SCAN+rVV10 (1.4% of their mean size), by 0.009 eV or less in HSE06-D3(BJ) and RPBE (under 1%), and by 0.031 eV in rev-vdW-DF2 (3%). In the 38 quickest of 64 cases that were repeated whole, r²SCAN+rVV10's values differed by a median 0.013 eV (1%). But three of those searches ended with another path or site, and had values up to fourfold, or 1.5 eV, apart. RPBE has no dispersion term, so can put a state that dispersion binds, as it does a large adsorbed molecule, far too high. The methods' agreement is therefore also counted without it."], "members": [{"member": "Al", "r²SCAN+rVV10": 1.31, "HSE06-D3(BJ)": 1.36, "rev-vdW-DF2": 1.23, "RPBE": 1.2}, {"member": "Ga", "r²SCAN+rVV10": 1.65, "HSE06-D3(BJ)": 1.71, "rev-vdW-DF2": 1.55, "RPBE": 1.54}, {"member": "In", "r²SCAN+rVV10": 1.58, "HSE06-D3(BJ)": 1.68, "rev-vdW-DF2": 1.51, "RPBE": 1.54}], "agreement": {"margin": 0.03, "all methods but RPBE": {"on_each_member's_sign": {"agree": 3, "disagree": 0}, "on_each_pair's_order": {"agree": 2, "disagree": 0, "too_close_to_tell": 1}}, "all methods": {"on_each_member's_sign": {"agree": 3, "disagree": 0}, "on_each_pair's_order": {"agree": 2, "disagree": 0, "too_close_to_tell": 1}}, "HSE06-D3(BJ) against r²SCAN+rVV10": {"on_each_member's_sign": {"agree": 3, "disagree": 0}, "on_each_pair's_order": {"agree": 2, "disagree": 0, "too_close_to_tell": 1}, "mean_difference": 0.07, "mean_absolute_difference_as_percent_of_the_mean_size": 4.6, "mean_absolute_difference_in_changes_between_members_as_percent_of_their_mean_size": 14.7}, "rev-vdW-DF2 against r²SCAN+rVV10": {"on_each_member's_sign": {"agree": 3, "disagree": 0}, "on_each_pair's_order": {"agree": 3, "disagree": 0}, "mean_difference": -0.0833, "mean_absolute_difference_as_percent_of_the_mean_size": 5.5, "mean_absolute_difference_in_changes_between_members_as_percent_of_their_mean_size": 8.8}, "RPBE against r²SCAN+rVV10": {"on_each_member's_sign": {"agree": 3, "disagree": 0}, "on_each_pair's_order": {"agree": 2, "disagree": 0, "too_close_to_tell": 1}, "mean_difference": -0.0867, "mean_absolute_difference_as_percent_of_the_mean_size": 5.7, "mean_absolute_difference_in_changes_between_members_as_percent_of_their_mean_size": 20.6}}}, {"quantity": "the reaction energy, in eV", "methods_and_checks": ["Plane-wave PAW DFT on slabs in VASP 6.6.1, with no zero-point terms. A learned potential proposed the structures, r²SCAN+rVV10 converged them, and any other method is a single point on those. This sort of step missed our check against measurements. Against 4 measured apparent activation energies, of silanes with silica's OH and of water with Al–CH₃, with zero-point terms added, r²SCAN+rVV10 was off by 0.27 eV on average (31% of their mean size), and too low in 2. On the same structures the error was 0.26 eV (30%) in HSE06-D3(BJ), 0.28 eV (33%) in rev-vdW-DF2, 0.48 eV (56%) in RPBE. Of 5 differences over 0.3 eV between those cases, r²SCAN+rVV10 had the right sign in 3, and was off by 0.45 eV (55%) on average. One reference was measured in supercritical CO₂, and one is our slope through two measured rates. No barrier of a metal precursor, or on a nitride, was checked. As a rough test of energies, one molecule's ligand exchanges in r²SCAN+rVV10 released this share of a whole cycle's measured heat, which includes the film's condensation: 72% for Al₂O₃. These checks, and any counts of repeated searches, are from calculations in our DFT code, another code. On our DFT code's structures for 81 cases, VASP's barriers and energies differed from that code's by a mean 0.016 eV in r²SCAN+rVV10 (1.4% of their mean size), by 0.009 eV or less in HSE06-D3(BJ) and RPBE (under 1%), and by 0.031 eV in rev-vdW-DF2 (3%). In the 38 quickest of 64 cases that were repeated whole, r²SCAN+rVV10's values differed by a median 0.013 eV (1%). But three of those searches ended with another path or site, and had values up to fourfold, or 1.5 eV, apart. RPBE has no dispersion term, so can put a state that dispersion binds, as it does a large adsorbed molecule, far too high. The methods' agreement is therefore also counted without it."], "members": [{"member": "Al", "r²SCAN+rVV10": 0.12, "HSE06-D3(BJ)": 0.14, "rev-vdW-DF2": 0.0, "RPBE": -0.51}, {"member": "Ga", "r²SCAN+rVV10": 0.65, "HSE06-D3(BJ)": 0.7, "rev-vdW-DF2": 0.47, "RPBE": 0.01}, {"member": "In", "r²SCAN+rVV10": 0.59, "HSE06-D3(BJ)": 0.69, "rev-vdW-DF2": 0.49, "RPBE": 0.09}], "agreement": {"margin": 0.03, "all methods but RPBE": {"on_each_member's_sign": {"agree": 2, "disagree": 0, "too_close_to_tell": 1}, "on_each_pair's_order": {"agree": 2, "disagree": 0, "too_close_to_tell": 1}}, "all methods": {"on_each_member's_sign": {"agree": 1, "disagree": 1, "too_close_to_tell": 1}, "on_each_pair's_order": {"agree": 2, "disagree": 1}}, "HSE06-D3(BJ) against r²SCAN+rVV10": {"on_each_member's_sign": {"agree": 3, "disagree": 0}, "on_each_pair's_order": {"agree": 2, "disagree": 0, "too_close_to_tell": 1}, "mean_difference": 0.0567, "mean_absolute_difference_as_percent_of_the_mean_size": 12.5, "mean_absolute_difference_in_changes_between_members_as_percent_of_their_mean_size": 15.1}, "rev-vdW-DF2 against r²SCAN+rVV10": {"on_each_member's_sign": {"agree": 2, "disagree": 0, "too_close_to_tell": 1}, "on_each_pair's_order": {"agree": 2, "disagree": 0, "too_close_to_tell": 1}, "mean_difference": -0.133, "mean_absolute_difference_as_percent_of_the_mean_size": 29.4, "mean_absolute_difference_in_changes_between_members_as_percent_of_their_mean_size": 15.1}, "RPBE against r²SCAN+rVV10": {"on_each_member's_sign": {"agree": 1, "disagree": 1, "too_close_to_tell": 1}, "on_each_pair's_order": {"agree": 2, "disagree": 1}, "mean_difference": -0.59, "mean_absolute_difference_as_percent_of_the_mean_size": 130.1, "mean_absolute_difference_in_changes_between_members_as_percent_of_their_mean_size": 26.4}}}]}